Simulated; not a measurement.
{"reaction": "[Ru(H₂PO₄)(H₂O)₅]²⁺ + H₂PO₄⁻ ⇌ [Ru(H₂PO₄)₂(H₂O)₄]⁺ + H₂O", "what": "Binding of H₂PO₄⁻, to give Ru(III) with 2 × phosphate, at a net charge of +1", "ligand": {"name": "phosphate", "as_a_neutral_molecule": "H₃PO₄", "SMILES_without_its_movable_protons,_and_with_its_donors_numbered": "[O-:1]P([O-:2])([O-:3])=[O:4]"}, "about": "An equilibrium in water at 25 °C and infinite dilution, of the sort that decides what wet etches, cleans and polishes dissolve and keep in solution. A complex here has one central atom, and is given in its lowest form found, with whatever number of bound waters that has. Ions and ligands are crossed to fill series, so many of these species would really precipitate, polymerise or react further, or form too slowly to be seen, and none of that is considered.", "series": ["Binding of H₂PO₄⁻, to give M(III) with 2 × phosphate, at a net charge of +1", "Binding of L, with a charge of −1, to give Ru(III) with 2 × L, at a net charge of +1", "Binding of H₂PO₄⁻, to give Ru(III) with n × phosphate, at a net charge of +3 − n"], "method": {"solvent": "There are two models of the water, both inside a continuum. The fuller one gives each solute 12 explicit outer waters, beyond any that are bound to its centre. The other has no outer waters. The continuum has no hydrogen bonds, and hydrates small or highly charged ions too weakly, so without outer waters a reaction that neutralises charge is often too favourable by many powers of ten.", "structures": "The learned potential OrbMol-v2, with a cheap continuum and corrections from DFT, searched the number of bound waters, the donors, the protons' places, the shape and the conformation. The lowest forms were then relaxed in B3LYP-D4 by PySCF, in C-PCM water with SMD's radii, with def2-SVP on H to F, def2-TZVP on heavier atoms (less the main groups' f functions), and diffuse functions on N, chalcogens and halogens. They were ranked by their free energy in ωB97M-V, the main method, less 8 kJ/mol for each bound water, which is our estimate of its gain from outer waters. The lowest was given outer waters, as were any close second and any likely form with one or two more bound waters, which may last only among outer ones. The lowest of those was then taken, by that method and the potential's vibrations, or by DFT's own where those were in doubt. It's used in every method. The model with no outer waters uses the form from which that cluster was begun, which needn't be its own lowest. Except under its clusters, a species is described below as it is with no outer waters.", "outer_waters": "The learned potential searched about 250 arrangements of the outer waters on that form, and B3LYP-D4 relaxed the whole of the likeliest cluster in which the solute keeps its protons and ligands. Its vibrations are from one-sided differences of DFT's forces, less the potential's estimate of their anharmonic error. A solute X has the chemical potential of X(H₂O)₁₂, less that of (H₂O)₁₂ at a twelfth of the liquid's concentration. One minimum so stands for the liquid's many arrangements. Bound waters may come off as it relaxes, which leaves more than 12 outer ones, and those further ones are subtracted at water's own chemical potential. The solute's conformation isn't searched again among the waters, so it may keep an inner hydrogen bond that they would really open. A free ligand, or an ion with only water's ligands, usually has the mean of two or three independent searches. Any CCSD(T) value with outer waters is ωB97M-V's, plus what CCSD(T) changes in the reaction without them, in which each proton is for this counted as H₃O⁺ less H₂O. There is none if a species has another form among the waters.", "free_energies": "All methods share the terms for nuclear motion: a rigid rotor with B3LYP-D4's unscaled harmonic vibrations, from differences of its forces, with Grimme's free-rotor entropy for modes under about 100 cm⁻¹. Small imaginary wavenumbers, which waters' nearly free turns often give, count as real. The terms include the spin's multiplicity and the symmetry number, which for a complex and its clusters is that of its donors on the nearest ideal polyhedron, halved if it's chiral and its ligand isn't. A linear complex has the whole molecule's, if that is larger. Other forms, conformers and orbital degeneracy aren't counted. Solutes are at 1 mol/L, and water is the pure liquid.", "energies": "Final energies are single points by PySCF, in the def2-TZVPD basis with density fitting, in SMD's continuum of water at 25 °C, with SMD18's radii for Br and I and at least 2 Å for each metal. Elements past Kr have def2's scalar-relativistic core potentials, and there is no other relativity, no spin–orbit coupling and no counterpoise correction. The second continuum is C-PCM, with 1.2 times the van der Waals radii (1.32 Å for H, and at least 2.4 Å for metals) and no surface tensions. The values in a vacuum are on the same structures. There most ions with two or more negative charges don't bind their last electrons, which only the basis holds in. Open shells are unrestricted. Several fillings of the centre's open shell were tried where its levels lie close.", "water": "With outer waters, a water molecule's chemical potential is the step from (H₂O)₁₂ to (H₂O)₁₃, by the means of about 16 searches of each. Without them, it's that of one molecule in the continuum, at 55.34 mol/L.", "properties": "Charges, spins and Wiberg's bond orders are of ωB97M-V's orbitals in SMD, in intrinsic atomic orbitals that are built on the free atoms' Hartree–Fock orbitals. The frontier levels are that calculation's too, where the lowest empty one is often a diffuse state, and the dipole is about the centre of mass.", "tests": "Of 464 species that were searched again with twice the starts, 13 came out over 14 kJ/mol lower with outer waters, which is 2.5 powers of ten in a constant, and 13 as much higher. The largest fall was 25 kJ/mol. Of 925 searches of outer waters on ions that had several, 1 ended over 25 kJ/mol above their middle one, or the lower of two. Such a stray is left out, but wouldn't be noticed in a complex with a ligand, which nearly always has only one. In 189 reactions with no outer waters, ωB97M-V/def2-QZVPPD was 2.9 kJ/mol from the main method on average (4.2% of their free energies' mean size). In 189 reactions with no outer waters, ωB97M-V by Psi4 was 0.9 kJ/mol from the main method on average (1.3% of their free energies' mean size).", "runs": "The runs below include those on rival forms, whose warnings needn't apply to the forms that are used."}, "results": [{"model": "with 12 outer waters", "equation": "[Ru(H₂PO₄)(H₂O)₅]²⁺ + H₂PO₄⁻ ⇌ [Ru(H₂PO₄)₂(H₂O)₄]⁺ + H₂O", "known_error": "Against 553 binding constants that were measured, or follow from measured constants, ωB97M-V's values with 12 outer waters were 2.5 powers of ten off on average (50% of their mean size), with a mean error of +1.8. The other methods' average misses were: PBE0-D3(BJ) 3.3, r²SCAN-D4 2.9, CCSD(T) 2.5 (on 131). Between like-charged cases that differ only in the ion or the ligand, the 2741 changes were off by 67% of their measured mean size, and 92% of the 1754 of a power of ten or more had the right sign. Within one oxidation state, the 2708 changes were off by 67% of their measured mean size, and 92% of the 1736 of a power of ten or more had the right sign. The check of ωB97M-V, whose marks were 2 powers of ten, 50% and 85%, was missed. For the 270 with a ligand that we class, like this one, as binding by one donor, the mean error was +0.3, with a standard deviation of 1.9. For the 137 with this case's charges, the mean error was +1.3, with a standard deviation of 2.0. For the 30 with this ligand, the mean error was −0.5, with a standard deviation of 2.0. Too few have this ion to give an error for those.", "scatter": "Independent searches of one solute's outer waters scatter by about 6 kJ/mol, which here is a standard deviation of about 1.5 in the value.", "log₁₀ K of binding": {"ωB97M-V": 2.3, "PBE0-D3(BJ)": 2.1, "r²SCAN-D4": 2.0}, "agreement": "The 3 methods agree in sign, and span 0.3, or 13% of ωB97M-V's value. They share the structures and the model of the water, whose errors aren't in that spread."}, {"model": "with no outer waters", "equation": "[Ru(H₂PO₄)(H₂O)₅]²⁺ + H₂PO₄⁻ ⇌ [Ru(H₂PO₄)₂(H₂O)₄]⁺ + H₂O", "known_error": "Against 553 binding constants that were measured, or follow from measured constants, ωB97M-V's values with no outer waters were 9.3 powers of ten off on average (185% of their mean size), with a mean error of +9.3. The other methods' average misses were: PBE0-D3(BJ) 10.0, r²SCAN-D4 10.1, LC-ωPBE-D3(BJ) 10.4, CCSD(T) 9.1 (on 188). Between like-charged cases that differ only in the ion or the ligand, the 2741 changes were off by 121% of their measured mean size, and 93% of the 1754 of a power of ten or more had the right sign. Within one oxidation state, the 2708 changes were off by 120% of their measured mean size, and 93% of the 1736 of a power of ten or more had the right sign. The check of ωB97M-V, whose marks were 2 powers of ten, 50% and 85%, was missed. For the 270 with a ligand that we class, like this one, as binding by one donor, the mean error was +6.9, with a standard deviation of 5.1. For the 137 with this case's charges, the mean error was +7.7, with a standard deviation of 4.2. For the 30 with this ligand, the mean error was +6.5, with a standard deviation of 3.8. Too few have this ion to give an error for those.", "log₁₀ K of binding": {"ωB97M-V": 11.5, "PBE0-D3(BJ)": 11.9, "r²SCAN-D4": 12.4, "LC-ωPBE-D3(BJ)": 11.9}, "agreement": "The 4 methods agree in sign, and span 0.9, or 8% of ωB97M-V's value. They share the structures and the model of the water, whose errors aren't in that spread.", "in_another_continuum": {"ωB97M-V in C-PCM": 17.7}}], "free_energy's_parts_kJ_per_mol": {"ωB97M-V energy in a vacuum": -933.9, "ωB97M-V SMD solvation": 847.9, "B3LYP-D4 nuclear motion, with spin and symmetry": 20.2, "total with no outer waters": -65.9, "ωB97M-V change to the model with outer waters": 52.9, "total with 12 outer waters": -13.0}, "species": [{"species": "[Ru(H₂PO₄)(H₂O)₅]²⁺", "spin": "doublet", "spins_tried": ["doublet"], "ωB97M-V_⟨S²⟩": 0.753, "coordination_number": 6, "shape": "octahedral", "opposite_each_other": ["H₂O and H₂O", "H₂O and H₂O", "H₂O and phosphoryl O of H₂PO₄"], "bonds_to_the_centre": [{"donor": "phosphoryl O of H₂PO₄", "B3LYP-D4_lengths_Å": [2.002], "ωB97M-V_bond_orders": [0.5]}, {"donor": "H₂O", "B3LYP-D4_lengths_Å": [2.039, 2.053, 2.059, 2.083, 2.088], "ωB97M-V_bond_orders": [0.4, 0.39, 0.36, 0.37, 0.34]}], "ωB97M-V_charges_e": {"Ru": 1.43, "H₂PO₄": -0.52, "H₂O, on average": 0.22}, "ωB97M-V_spin_on_the_centre": 0.92, "the_ligands'_movable_protons_are_on": {"phosphoryl O": 2}, "most_positive_proton": {"on": "O", "ωB97M-V_charge_e": 0.455, "B3LYP-D4_bond_length_Å": 0.974}, "ωB97M-V_levels_eV": {"highest filled": -10.202, "lowest empty": -1.52}, "ωB97M-V_dipole_D": 14.94, "ωB97M-V_SMD_solvation_energy_kJ_per_mol": -964.9, "B3LYP-D4_zero_point_energy_kJ_per_mol": 442.1, "symmetry_number": 4, "searched": {"relaxations by the learned potential": 880, "constitutions ranked by DFT": 39, "forms that DFT began to relax": 11}, "its_clusters_with_outer_waters": [{"hydrogen_bonds_given_to_the_outer_waters": 11, "hydrogen_bonds_taken_from_them": 4, "ωB97M-V_charge_on_them_e": 0.84, "B3LYP-D4_bonds_to_the_centre_Å": {"phosphoryl O of H₂PO₄": [2.05], "H₂O": [2.029, 2.037, 2.041, 2.091, 2.093]}, "ωB97M-V_chemical_potential_less_that_with_no_outer_waters_kJ_per_mol": -94.4}]}, {"species": "H₂PO₄⁻", "spin": "singlet", "the_ligands'_movable_protons_are_on": {"phosphoryl O": 2}, "most_positive_proton": {"on": "O", "ωB97M-V_charge_e": 0.425, "B3LYP-D4_bond_length_Å": 0.972}, "ωB97M-V_most_negative_donor's_charge_e": -1.15, "ωB97M-V_levels_eV": {"highest filled": -10.237, "lowest empty": 0.925}, "ωB97M-V_dipole_D": 7.3, "ωB97M-V_SMD_solvation_energy_kJ_per_mol": -314.3, "B3LYP-D4_zero_point_energy_kJ_per_mol": 95.9, "symmetry_number": 1, "searched": {"relaxations by the learned potential": 176, "constitutions ranked by DFT": 1, "forms that DFT began to relax": 2}, "its_clusters_with_outer_waters": [{"hydrogen_bonds_given_to_the_outer_waters": 2, "hydrogen_bonds_taken_from_them": 7, "ωB97M-V_charge_on_them_e": -0.21, "ωB97M-V_chemical_potential_less_that_with_no_outer_waters_kJ_per_mol": -25.5}, {"hydrogen_bonds_given_to_the_outer_waters": 2, "hydrogen_bonds_taken_from_them": 8, "ωB97M-V_charge_on_them_e": -0.24, "ωB97M-V_chemical_potential_less_that_with_no_outer_waters_kJ_per_mol": -30.9}, {"hydrogen_bonds_given_to_the_outer_waters": 2, "hydrogen_bonds_taken_from_them": 6, "ωB97M-V_charge_on_them_e": -0.21, "ωB97M-V_chemical_potential_less_that_with_no_outer_waters_kJ_per_mol": -27.9}]}, {"species": "[Ru(H₂PO₄)₂(H₂O)₄]⁺", "spin": "doublet", "spins_tried": ["doublet"], "ωB97M-V_⟨S²⟩": 0.753, "coordination_number": 6, "shape": "octahedral", "opposite_each_other": ["H₂O and H₂O", "H₂O and phosphoryl O of H₂PO₄", "H₂O and phosphoryl O of H₂PO₄"], "bonds_to_the_centre": [{"donor": "phosphoryl O of H₂PO₄", "B3LYP-D4_lengths_Å": [1.996, 2.022], "ωB97M-V_bond_orders": [0.51, 0.45]}, {"donor": "H₂O", "B3LYP-D4_lengths_Å": [2.065, 2.065, 2.094, 2.096], "ωB97M-V_bond_orders": [0.35, 0.37, 0.33, 0.35]}], "ωB97M-V_charges_e": {"Ru": 1.4, "H₂PO₄, on average": -0.58, "H₂O, on average": 0.19}, "ωB97M-V_spin_on_the_centre": 0.91, "the_ligands'_movable_protons_are_on": {"phosphoryl O": 4}, "most_positive_proton": {"on": "O", "ωB97M-V_charge_e": 0.452, "B3LYP-D4_bond_length_Å": 0.974}, "ωB97M-V_levels_eV": {"highest filled": -9.781, "lowest empty": -1.173}, "ωB97M-V_dipole_D": 15.93, "ωB97M-V_SMD_solvation_energy_kJ_per_mol": -400.6, "B3LYP-D4_zero_point_energy_kJ_per_mol": 476.7, "symmetry_number": 2, "searched": {"relaxations by the learned potential": 1232, "constitutions ranked by DFT": 63, "forms that DFT began to relax": 15}, "B3LYP-D4_harmonic_wavenumbers_cm⁻¹": "35 53 85 90 112 128 133 149 151 160 163 165 184 198 206 221 230 242 249 278 285 305 368 376 397 398 410 417 421 430 440 448 471 489 494 501 514 566 586 638 734 749 768 779 820 854 870 901 908 927 968 982 998 1005 1029 1052 1146 1150 1219 1585 1589 1597 1603 3055 3142 3405 3704 3707 3732 3737 3746 3748 3750 3774 3786", "B3LYP-D4_atoms_Å": "Ru 0.000 0.000 0.000; O 0.556 0.106 1.914; P 2.004 -0.116 2.414; O 2.760 1.262 2.358; O 1.942 -0.348 3.983; O 2.692 -1.232 1.694; O -0.715 1.889 0.103; P 0.076 3.088 0.635; O 1.565 2.933 0.675; O -0.560 3.361 2.062; O -0.240 4.351 -0.268; O 1.808 0.686 -0.808; O -1.874 -0.663 0.658; O -0.684 -0.169 -1.941; O 0.800 -1.903 -0.064; H -2.426 0.070 0.985; H 2.028 1.564 -0.409; H -0.061 -0.513 -2.605; H 1.599 -1.892 0.541; H -1.184 4.567 -0.379; H -1.533 -0.627 -2.073; H 1.731 -1.261 4.249; H 2.577 0.106 -0.675; H -0.173 4.109 2.552; H 0.214 -2.618 0.239; H 2.325 1.950 1.767; H -1.820 -1.294 1.398", "its_clusters_with_outer_waters": [{"hydrogen_bonds_given_to_the_outer_waters": 9, "hydrogen_bonds_taken_from_them": 6, "ωB97M-V_charge_on_them_e": 0.63, "B3LYP-D4_bonds_to_the_centre_Å": {"phosphoryl O of H₂PO₄": [2.019, 2.023], "H₂O": [2.035, 2.06, 2.082, 2.13]}, "ωB97M-V_chemical_potential_less_that_with_no_outer_waters_kJ_per_mol": -78.6}], "the_first_cluster's_B3LYP-D4_atoms_Å": "Ru 0.000 0.000 0.000; O 0.849 0.292 1.808; P 2.316 0.643 2.150; O 2.423 2.206 2.373; O 2.603 0.077 3.580; O 3.291 0.173 1.104; O -0.868 1.827 0.032; P -0.233 3.225 0.240; O 1.272 3.207 0.222; O -0.822 3.781 1.590; O -0.759 4.189 -0.872; O 1.728 0.769 -0.980; O -1.658 -0.793 0.978; O -0.952 -0.345 -1.794; O 0.762 -1.879 -0.169; H -2.330 -0.111 1.228; H 1.717 1.746 -0.828; H -0.302 -0.427 -2.551; H 1.656 -2.124 0.210; H -1.745 4.059 -1.143; H -1.562 -1.139 -1.775; H 2.352 -0.919 3.640; H 2.497 0.468 -0.426; H -0.875 3.073 2.331; H 0.123 -2.626 0.009; H 2.032 2.706 1.585; H -1.406 -1.312 1.783; O -2.720 -2.309 -1.494; H -3.041 -2.760 -2.290; H -3.463 -1.724 -1.198; O 3.089 -2.490 0.922; H 3.394 -1.548 0.952; H 3.748 -2.989 0.417; O -3.357 1.264 1.052; H -2.575 1.713 0.659; H -3.583 1.756 1.856; O -4.563 -0.399 -0.793; H -5.517 -0.539 -0.697; H -4.290 0.170 -0.038; O 1.034 -0.217 -3.522; H 1.565 0.141 -2.780; H 1.472 -1.046 -3.771; O 1.221 2.946 4.859; H 1.138 3.905 4.976; H 1.767 2.835 4.055; O -0.878 1.916 3.378; H -0.392 1.225 2.880; H -0.217 2.250 4.030; O -3.179 3.809 -1.600; H -3.775 3.831 -0.835; H -3.213 2.870 -1.935; O 1.950 -2.422 3.495; H 0.989 -2.486 3.280; H 2.402 -2.657 2.656; O -0.760 -2.600 2.773; H -0.887 -3.220 2.021; H -1.338 -2.925 3.480; O -1.099 -3.730 0.251; H -0.940 -4.622 -0.093; H -1.786 -3.326 -0.334; O -3.183 1.295 -2.565; H -3.815 0.740 -2.058; H -2.319 0.883 -2.360"}], "run_times": ["a search by a learned potential (OrbMol-v2, with a cheap continuum), with single points by B3LYP-D4 in C-PCM water in PySCF, 4 runs (23 to 30 atoms): 303 to 1,012 s each on 16 vCPUs (AMD EPYC, Intel Xeon).", "relaxation of the likeliest forms by B3LYP-D4 in C-PCM water, in PySCF, 5 runs (23 to 27 atoms): 1,064 to 1,904 s each on 16 vCPUs (AMD EPYC, Intel Xeon).", "a search by a learned potential (OrbMol-v2, with a cheap continuum), with single points and forces by B3LYP-D4 in C-PCM water in PySCF, 4 runs (26 to 30 atoms): 618 to 1,318 s each on 16 vCPUs (AMD EPYC, Intel Xeon).", "a search by a learned potential (OrbMol-v2, with a cheap continuum), with single points by B3LYP-D4 in C-PCM water in PySCF, 2 runs (3 to 7 atoms): 18 to 44 s each on 8 vCPUs (AMD EPYC).", "relaxation of the likeliest forms by B3LYP-D4 in C-PCM water, in PySCF, 2 runs (3 to 7 atoms): 17 to 50 s each on 4 vCPUs (AMD EPYC).", "vibrations by B3LYP-D4 in C-PCM water, in PySCF, 2 runs (3 to 7 atoms): 5 to 67 s each on 4 vCPUs (AMD EPYC).", "def2-TZVPD single points in PySCF, in four functionals in SMD water, and in ωB97M-V also in C-PCM and a vacuum, 7 runs (3 to 23 atoms): 11 to 1,594 s each on 4 vCPUs (AMD EPYC, Intel Xeon).", "vibrations by B3LYP-D4 in C-PCM water, in PySCF (23 atoms): 959 s on 16 vCPUs (AMD EPYC).", "a search of outer waters by a learned potential (OrbMol-v2, with a cheap continuum), 5 runs (43 to 63 atoms): 651 to 1,366 s each on 32 vCPUs (AMD EPYC, Intel Xeon).", "relaxation with outer waters by B3LYP-D4 in C-PCM water, in PySCF, 2 runs (59 to 63 atoms): 1,599 to 2,316 s each on 32 vCPUs (AMD EPYC).", "vibrations with outer waters by B3LYP-D4 in C-PCM water, in PySCF, 15 runs (43 to 63 atoms): 1,238 to 4,897 s each on 32 vCPUs (AMD EPYC, Intel Xeon).", "def2-TZVPD single points in PySCF, in three functionals in SMD water, 2 runs (59 to 63 atoms): 1,487 to 1,639 s each on 32 vCPUs (AMD EPYC).", "relaxation with outer waters by B3LYP-D4 in C-PCM water, in PySCF, 3 runs (43 atoms): 320 to 361 s each on 16 vCPUs (AMD EPYC, Intel Xeon).", "def2-TZVPD single points in PySCF, in three functionals in SMD water, 3 runs (43 atoms): 411 to 801 s each on 16 vCPUs (AMD EPYC).", "def2-TZVPD single points in PySCF, in four functionals in SMD water, and in ωB97M-V also in C-PCM and a vacuum, 3 runs (27 atoms): 1,102 to 1,280 s each on 8 vCPUs (AMD EPYC).", "vibrations by B3LYP-D4 in C-PCM water, in PySCF (27 atoms): 1,649 s on 32 vCPUs (Intel Xeon)."]}